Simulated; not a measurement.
{"formula": "CsTlCuCl4", "space_group": "P2_1/m", "property": "refractive index and optical absorption", "method": {"name": "r²SCAN+rVV10 by independent particles, moved to HSE06's gap, without excitons, local fields, phonons or spin–orbit coupling", "program": "dft", "known_error": "We have no test on magnets, and in our tests on 54 other crystals with direct gaps over 1.2 eV, it missed the refractive index measured below the gap by 3% on average."}, "notes": ["The onsets share the error of HSE06's gap. In our tests on 44 magnetic insulators of 3d metals, HSE06 missed the measured gap, mostly an edge of absorption, by 0.7 eV on average, and was usually too wide.", "The remaining notes are on the crystal's structure and ground state.", "r²SCAN binds monovalent Cu in halides too weakly against divalent Cu and the metal, by 0.3 to 0.5 eV for each Cu atom in our tests against measurement. So it makes the real CuCl, CuBr and CuI unstable, and halides with less Cu too stable.", "Without a U, the gap in r²SCAN+rVV10 of a compound with moments on an open d shell can be several times too narrow.", "r²SCAN+rVV10 can choose the wrong magnetic order, or give one to a crystal that really has none."], "caution": "Some of these results are doubtful; see the notes after them.", "structure": {"cell": {"a": 6.077, "b": 7.276, "c": 9.339, "beta": 100.31}, "sites": [["Cs", "2e", 0.2497, 0.25, 0.4111], ["Tl", "2e", 0.6737, 0.25, 0.9651], ["Cu", "2e", 0.1131, 0.25, 0.7952], ["Cl", "2e", 0.2014, 0.25, 0.0397], ["Cl", "2e", 0.808, 0.25, 0.6239], ["Cl", "4f", 0.2657, 0.5189, 0.7483]], "relaxed_in": "r²SCAN+rVV10", "starting_structure": "a calculated one from the Alexandria database"}, "values": {"refractive_index_at_long_wavelengths": 1.88, "electronic_permittivity": 3.55, "refractive_index_at_589_nm": 2.19, "refractive_index_at_589_nm_by_polarisation": {"at 17° from c": 2.02, "at 27° from a": 2.06, "along b": 2.48}, "birefringence_at_long_wavelengths": 0.055, "birefringence_at_589_nm": 0.461, "abbe_number": null, "onset_of_direct_absorption_at_1_per_μm_eV": 2.03, "onset_above_band_gap_eV": 0.03, "onset_of_direct_absorption_at_10_per_μm_eV": 2.12, "direct_absorption_at_589_nm_per_μm": 9.0, "efficiency_of_an_ideal_solar_cell_0.5_μm_thick_by_direct_absorption_percent": 21.3}, "ground_state": {"method": "r²SCAN+rVV10", "program": "dft", "energy_above_hull_meV_per_atom": 35, "magnetic_order": "antiferromagnetic"}, "notes_on_the_results": {"notes": ["Every transition is moved up by 1.26 eV, which makes the least direct gap 2.03 eV, as in HSE06. The band gap in HSE06 is 2.00 eV, and without phonons nothing is absorbed between the two.", "The transition across r²SCAN+rVV10's least direct gap is forbidden or nearly so: its Kane energy 2|p|²/m is under 0.01 eV. No transition at that point up to 3.0 eV higher has a mean Kane energy of 1 eV. But absorption is strong just above that gap, so the transition across the least direct gap doesn't describe the edge.", "Some polarisation reaches 1 per μm at 2.03 eV, and at 2.23 eV all of them do, a spread of 0.20 eV. The first polarisation lies nearly perpendicular to the ac plane and the last at 26° from c, 87° apart.", "Up to 9 eV, the mean ε₂, smoothed by 0.1 eV, has peaks of 0.90 at 2.5 eV, 0.94 at 3.5 eV, 1.4 at 5.1 eV and 4.0 at 7.1 eV.", "Light of 589 nm lies above the direct gap, so the index there is the real part of a complex one, which we haven't tested and which can change fast with the wavelength. The mean index doesn't rise from 656 nm to 486, where it is 2.03 and 1.84, so it has no Abbe number.", "The mean indices, the absorption, its onsets and the efficiency are from n and k averaged over the three principal polarisations, whose permittivities are the eigenvalues of the complex tensor. The electronic permittivity is the mean of those eigenvalues in the static limit, and so needn't be the mean index squared. At 589 nm the three polarisations have indices of 2.02, 2.06 and 2.48, and coefficients 4πk/λ of 1.3, 0.62 and 25 per μm. The onsets that are given for single polarisations are for linear ones, which needn't be these. Where the polarisations differ much, a real film or powder can be far from their mean, depending on its grains' size and orientation.", "Sunlight (AM1.5G) offers 14.5 mA/cm² above the band gap of 2.00 eV, of which a film 500 nm thick on a mirror, with no reflection at its front, absorbs 13.6. With only the radiative loss of a perfect absorber with that gap, a film's efficiency would be 21.3%. That is as uncertain as the absorption near the edge.", "The shift exceeds the gap that it corrects, so the strength of the absorption near the edge is uncertain. Where that absorption is strong, the index is uncertain too, even at long wavelengths. In a magnet one shift for all transitions is crude, and those within an ion's own shell, which colour many such crystals, are missing. If p, d or f levels of Tl form a band edge, spin–orbit coupling mixes them, which can brighten a weak or forbidden transition, though not one that parity forbids, and can shrink the spread between polarisations."]}, "run_times": {"this_property": ["HSE06 single point with band energies (28 atoms, 8 k-points, bands at 8 k-points, spin-polarised): 2.0 min on 32 vCPUs (AMD EPYC).", "r²SCAN+rVV10 single point with independent-particle optics (28 atoms, 48 k-points, 24-point k-mesh for the optics, 281 bands, k·p interpolation between the k-points, spin-polarised): 3.8 min on 16 vCPUs (Intel Xeon).", "r²SCAN+rVV10 single point with independent-particle optics (28 atoms, 48 k-points, 1 k-point for the optics, 44 empty bands, spin-polarised): 58 s on 16 vCPUs (AMD EPYC).", "Together these used 2.4 vCPU-hours."]}}